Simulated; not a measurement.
{"formula": "KSrMnI5", "space_group": "C2/c", "property": "orbital make-up of the electronic states", "method": {"name": "r²SCAN+U+rVV10 (U = 1.7 eV on Mn), with Löwdin's projections of the states", "program": "our DFT code", "known_error": "In our tests on eleven compounds of Cr to Ni, VASP's U, which acts on other orbitals than our DFT code's, gave the d states 1 to 9 points more of the valence edge, in one made the lowest empty state another band's, and moved the d states' centre up by up to 0.4 eV and the anion's p down by up to 0.6 in the five where those were compared, while another choice of orbitals often changes a share by 10 to 60% of itself."}, "notes": ["Our DFT code projects the states on free atoms' orbitals, made orthogonal by Löwdin's method, and our own script averages over energy, so counts and shares are approximate.", "A shell's centre is the mean energy of the middle 80% of its filled states, over all its element's atoms, and its marks are the means around their 10% and 90% points. Its count includes its share of the bonds, so a formally empty shell has one too.", "Energies are from the valence-band top, and states are counted down to −12 eV, or −17 for K 3p and I 5p. A shell may have gaps between its marks, so its centre is a mean and needn't be a level. Weight in a distant band can pull a mark far out, and the centre too.", "The U lowers the filled states of the shell that it acts on and raises the empty ones, so these figures depend on its size.", "The shares of the highest filled and the lowest empty state are means over any states that are degenerate with them. Those within 0.3 eV can differ, since a flatter band nearby can outweigh that state.", "The rest of the states lies in shells that aren't named, such as most elements' outer s, or in no orbital, as between the atoms. Most metals' empty p shells aren't projected on, so their neighbours' counts and shares take in part of that weight.", "The empty d shell of Sr is projected on for the shares, and not for the counts.", "The d shell of Sr is wide enough to take in part of the neighbours' states, so its weight in the filled states can be too high.", "These states are calculated without spin–orbit coupling, which would split I 5p.", "The remaining notes are on the crystal's structure and ground state.", "In our tests on five chlorides and bromides, the gap in r²SCAN with a U was up to 1.5 eV too narrow.", "With spin–orbit coupling a gap in r²SCAN+U+rVV10 is usually too narrow, so it needn't be nearer the real one than the gap without.", "r²SCAN+U+rVV10 can choose the wrong magnetic order, or give one to a crystal that really has none."], "caution": "The crystal's structure or ground state is in some doubt; see the notes after the results.", "structure": {"cell": {"a": 10.266, "b": 13.608, "c": 11.195, "beta": 112.88}, "sites": [["K", "4e", 0, 0.3608, 0.25], ["Sr", "4a", 0, 0, 0], ["Mn", "4e", 0, 0.6816, 0.25], ["I", "4e", 0, 0.1071, 0.25], ["I", "8f", 0.1416, 0.2087, 0.6376], ["I", "8f", 0.1707, 0.4335, 0.9503]], "relaxed_in": "r²SCAN+U+rVV10 (U = 1.7 eV on Mn)", "starting_structure": "a calculated one from the Alexandria database"}, "values": {"filled_shells": {"K 3p": {"electrons_per_atom": 6.0, "centre_eV": -12.91, "lower_mark_eV": -12.9, "upper_mark_eV": -12.9}, "Mn 3d": {"electrons_per_atom": 5.3, "centre_eV": -3.5, "lower_mark_eV": -3.8, "upper_mark_eV": -1.3}, "I 5p": {"electrons_per_atom": 5.7, "centre_eV": -1.16, "lower_mark_eV": -2.4, "upper_mark_eV": -0.3}}, "shares_within_0.3_eV_of_the_valence_band_top_percent": {"I 5p": 93, "Mn 3d": 4, "Sr 4d": 2, "the rest": 1}, "shares_within_0.3_eV_of_the_conduction_band_bottom_percent": {"Mn 3d": 84, "I 5p": 4, "Sr 4d": 3, "the rest": 9}, "shares_of_the_highest_filled_state_percent": {"I 5p": 95, "Mn 3d": 4, "the rest": 1}, "shares_of_the_lowest_empty_state_percent": {"Mn 3d": 78, "Sr 4d": 8, "I 5p": 3, "the rest": 11}}, "ground_state": {"method": "r²SCAN+U+rVV10", "program": "our DFT code", "energy_above_hull_meV_per_atom": 63, "magnetic_order": "antiferromagnetic", "kind_of_order_is_decided_in_this_method": false}, "notes_on_the_results": {"notes": ["The highest energy at which K 3p holds most of the states is −12.89 eV, and the next band begins 1.15 eV above that.", "The remaining notes are on the crystal's structure and ground state.", "The magnetic order is undecided, since the lowest states are too close to rank with confidence.", "The gap depends on the order: in r²SCAN+U+rVV10 and on the same k-points, another state, with a net moment of 5.0 μB per formula unit, has a gap that is 0.17 eV narrower."]}, "run_times": {"this_property": ["Our DFT code, r²SCAN+U+rVV10 single point with density of states, 2 runs (16 atoms, 48 k-points, 294-point k-mesh for the density of states, spin-polarised): 4.5 to 8.7 min each on 16 vCPUs.", "Of these, the runs added for the analysis of the shells (methods run: r²SCAN+U+rVV10) used 71 vCPU-minutes.", "Of these, the runs added for the analysis of the band edges (methods run: r²SCAN+U+rVV10) used 2.3 vCPU-hours.", "A calculation may also rest on runs that weren't added for it."]}}